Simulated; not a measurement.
{"formula": "Na2PtRh2O6", "space_group": "C2/m", "property": "spin–orbit splittings at the band edges", "method": {"name": "r²SCAN with spin–orbit coupling", "program": "dft", "known_error": "In our tests on 11 semiconductors with no atom heavier than tellurium, r²SCAN's split-off energies were typically 5% under the measured ones (in Carrier and Wei, arXiv:cond-mat/0403409), while its gaps are usually too narrow, and its spin splittings have had only one test against measurement (Sakano et al., arXiv:1205.3005)."}, "notes": ["The bands, and so the gap, were made self-consistent with spin–orbit coupling, with no atom moved.", "The crystal has an inversion, which with time reversal keeps every level twofold, so no band's spins are split.", "Coordinates of k are in the reciprocal axes of the conventional cell.", "The remaining notes are on the crystal's structure and ground state.", "In our tests on compounds of Rh, Ir, Pd, Pt or Au with oxygen or a halogen, the gap in r²SCAN was typically 30 to 50% narrower than HSE06's, which may itself be too wide."], "structure": {"cell": {"a": 5.359, "b": 9.275, "c": 5.56, "beta": 109.2}, "sites": [["Na", "4g", 0, 0.1689, 0], ["Pt", "2c", 0, 0, 0.5], ["Rh", "4h", 0, 0.3342, 0.5], ["O", "4i", 0.2618, 0, 0.3055], ["O", "8j", 0.2291, 0.167, 0.6918]], "relaxed_in": "r²SCAN", "starting_structure": "a calculated one from the Alexandria database"}, "values": {"r²SCAN_gap_without_the_coupling_eV": 1.58, "r²SCAN_gap_with_the_coupling_eV": 1.61, "valence_top_at": "near k = (0.15, 0.45, 0.37)", "conduction_bottom_at": "near k = (0.25, 1, 0.25)", "valence_spin_splitting_meV": 0, "valence_spin_splitting_coefficient_α_eV_Å": 0, "conduction_spin_splitting_meV": 0, "conduction_spin_splitting_coefficient_α_eV_Å": 0}, "ground_state": {"method": "r²SCAN", "program": "dft", "energy_above_hull_meV_per_atom": 19, "magnetic_order": "none"}, "notes_on_the_results": {"notes": ["Without the coupling, neither edge is a threefold level that lies clear of the other bands, so no split-off energy is given."]}, "run_times": {"this_property": ["r²SCAN+SOC single point with band energies (11 atoms, 84 k-points, with a search for the band edges over many further k-points): 19 s on 16 vCPUs (Intel Xeon)."]}}